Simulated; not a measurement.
{"fragment": "N2H4", "formula": "H4N2", "covered_by": "cymene*, 1 in the cell, or 0.6 a nm²", "abbreviations": {"cymene": "p-cymene, C10H14"}, "face": "Ru(10-15)", "about": "Part of a network of reactions for the thermal atomic layer deposition of Ru on itself. The slab was cut from the crystal at rev-vdW-DF2's lattice (a = 2.711, c = 4.276 Å), and is 7.2 Å thick, with its lowest 50% of atoms held. It has narrow (0001) terraces, between steps of both close-packed sorts. In rev-vdW-DF2's tests of this slab with Cl, CO and an adatom, a finer k-mesh than the energies' moved an energy of adsorption by up to 0.01 eV (0.6%), a wider cell (where the site was the same) by 0.01 eV (0.6%), and more held layers by 0.13 eV (7.0%), where the percentages are of those energies' mean size.", "method": "Plane-wave PAW DFT in our DFT code. rev-vdW-DF2 made the structures and vibrations, from starts that learned potentials proposed, and r²SCAN+rVV10, optB88-vdW and RPBE are single points on those structures. optB88-vdW is close kin to rev-vdW-DF2, so their agreement shows little. RPBE has no dispersion, so it binds large fragments too weakly, to the slab and to each other. A star marks what is adsorbed. Energies are electronic, with no zero-point energy unless they say so. PET-MAD ran with D3 dispersion. The slab is Ru100, with its lowest 50 atoms held, in a cell of 1.69 nm² by 25 Å, with a dipole correction. Its k-mesh is 2×2 shifted for structures and 2×2 shifted for energies, which are extrapolated from a Gaussian smearing of 0.2 eV. Each energy had a search for lower electronic states. rev-vdW-DF2's also tested for a magnet, and the other methods have spin only where it found one. In a bond or a structure the slab's atoms are marked (s) and the layer's (l), and z is from the slab's highest atom under the layer alone. Atoms count as bonded within 1.22 times the sum of their covalent radii plus 0.1 Å, and hollows of different stacking aren't told apart. Wavenumbers are with the slab held still, so by the reduced mass the stretch of a bond to one of its atoms is too low, by up to about half where that atom is much the lighter. The layer is held still too, so the stretch of a heavy atom's bond to one of its light atoms can be several times too low. The layer's copies are spectators, and whatever the equation names is added to them. Every structure has that same count, which stay whole on the slab but are arranged anew, and its energy is taken against the layer alone, as its own search arranged it, which needn't be the lowest way. What is added can squeeze the spectators into the rest of a small cell, which can cost more than on a wide face at this coverage. Only a metal atom that is added, bare or in a complex, may bond to spectators, and not if one of its ligands is their like. Any other bond to one counts as another species, and so as another step. Whether such a layer would form, or last at a process's temperature, isn't tested here.", "the_layer_alone_in_rev-vdW-DF2": {"copies_by_their_bonds": {"C to 1 Ru (×5); H to 1 Ru": 1}}, "known_errors": ["Against 9 binding energies of H, O and small molecules on Ru, Rh and Ir, derived from measurements, the mean absolute error was 0.33 eV (29% of the mean size) in rev-vdW-DF2, 0.49 (43%) in r²SCAN+rVV10, 0.33 (29%) in optB88-vdW and 0.29 (25%) in RPBE. In rev-vdW-DF2, all of them were too strong. RPBE's error is mostly that of NH₃ and two alkanes, which it binds too weakly or not at all. In rev-vdW-DF2, 7 differences between them of over 0.2 eV (0.61 on average) were 25% off, and 100% had the right sign. So rev-vdW-DF2 missed our pass mark (0.2 eV and 25%, with differences under 50% off and 85% right in sign). Trends between faces are barely tested. No measured case had a halogen, a precursor or a large ligand, or was on Mo or a compound.", "That check is of clean faces. Among spectators only two values were checked, water's binding among O on Ru and CO's barrier to burning among O on Rh (with 0.44 of a layer, against the measured 0.5), and the mean absolute error was 0.18 eV (20% of the mean size) in rev-vdW-DF2, 0.33 (37%) in r²SCAN+rVV10, 0.18 (21%) in optB88-vdW and 0.27 (30%) in RPBE. These are too few for a pass.", "A lower arrangement may exist. A fragment that is no step's reactant has seldom had such a start.", "Of 161 random states and tops on covered faces, a search twice as long from another seed found one lower by over 0.1 eV for 29 (18%), by 1.12 eV at most, and only a higher one for 25. It found one for 1 of the 2 that had none.", "In 14 random cases with no spin in the narrower cells, VASP's r²SCAN+rVV10 gave the saddles' heights over their two ends within 0.008 eV of this program's on average (1.0% of their mean size), and 0.04 eV at worst."], "search": "The learned potential PET-MAD relaxed 66 starts, and then 32 changes to the lowest. Another learned potential relaxed the lowest again. DFT relaxed 5 of the proposed structures. The given state is from one that was taken from the path of a step.", "reaction": "N2H4(g) → N2H4*", "its_energy_eV": {"covered": {"rev-vdW-DF2": -1.92, "r²SCAN+rVV10": -2.05, "optB88-vdW": -1.88, "RPBE": -0.95, "range": "1.10 eV, 65% of their mean size (0.17 eV without RPBE)", "signs": "agree"}, "clean": {"rev-vdW-DF2": -2.04, "r²SCAN+rVV10": -2.25, "optB88-vdW": -2.0, "RPBE": -1.19}}, "rise_from_the_clean_face_eV": {"rev-vdW-DF2": 0.13, "r²SCAN+rVV10": 0.2, "optB88-vdW": 0.12, "RPBE": 0.24, "range": "0.12 eV, 70% of their mean size (0.08 eV without RPBE)", "signs": "agree"}, "in_rev-vdW-DF2": {"bonded": "N to 1 Ru (×2)", "bonded_on_the_clean_face": "N to 1 Ru (×2)", "bonds_to_the_slab_Å": {"N1–Ru(s)": [2.21], "N4–Ru(s)": [2.19]}, "own_bonds_Å": {"N1–H2": 1.03, "N1–H3": 1.05, "N1–N4": 1.47, "N4–H5": 1.02, "N4–H6": 1.03}, "bader_charge_e": 0.14, "bader_charges_e": {"N1": -0.7, "H2": 0.36, "H3": 0.4, "N4": -0.69, "H5": 0.39, "H6": 0.39}, "work_function_eV": {"the_layer_alone": 4.07, "with_it": 3.64}, "wavenumbers_cm-1": "75 150 157 309 371 500 515 872 1032 1089 1154 1329 1520 1543 2999 3262 3298 3403", "to_the_nearest_spectators_Å": ["H2–H(l) 2.74"], "structure_Å": "N1 0.00 0.00 1.55; H2 -0.30 0.37 2.47; H3 -0.84 -0.37 1.06; N4 0.91 -1.13 1.72; H5 1.52 -0.95 2.52; H6 0.38 -2.01 1.87; Ru(s) 0.83 1.19 -0.12; Ru(s) 2.10 -1.14 -0.12; H(l) -0.99 3.02 2.53"}, "notes": ["Some of the clean face's values are from a cell of another width."], "run_times": ["a search for a fragment's layers with the learned potential PET-MAD (220 atoms): 4,286 s on 16 vCPUs (AMD EPYC).", "anneals by molecular dynamics, and relaxations with a learned potential, and not DFT (124 atoms): 98 s on one shared H100.", "relaxations with a learned potential, and not DFT, 2 runs (124 to 130 atoms): 2 to 4 s each on one shared H100.", "rev-vdW-DF2 relaxation of a slab in our DFT code, 11 runs (124 to 130 atoms): 366 to 1,733 s each on 16 vCPUs (AMD EPYC, Intel Xeon).", "rev-vdW-DF2 single point on a slab in our DFT code, with a search for lower electronic states, 3 runs (124 to 130 atoms): 75 to 1,983 s each on 16 vCPUs (AMD EPYC, Intel Xeon).", "a search for a fragment's poses with the learned potential PET-MAD (106 atoms): 258 s on 16 vCPUs (AMD EPYC).", "a search for a fragment's poses among spectators with the learned potential PET-MAD (130 atoms): 521 s on 16 vCPUs (Intel Xeon).", "r²SCAN+rVV10 single point on a slab in our DFT code, with a search for lower electronic states, 2 runs (124 to 130 atoms): 288 to 368 s each on 16 vCPUs (AMD EPYC).", "optB88-vdW single point on a slab in our DFT code, with a search for lower electronic states, 2 runs (124 to 130 atoms): 65 to 182 s each on 16 vCPUs (AMD EPYC, Intel Xeon).", "RPBE single point on a slab in our DFT code, with a search for lower electronic states, 2 runs (124 to 130 atoms): 129 to 222 s each on 16 vCPUs (Intel Xeon).", "rev-vdW-DF2 force constants of an adsorbate by finite differences in our DFT code (130 atoms): 1,318 s on 16 vCPUs (AMD EPYC)."]}